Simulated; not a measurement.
{"formula": "Sr3RuO6", "space_group": "R-3", "property": "phonon spectrum", "method": {"name": "harmonic phonons by finite displacements in r²SCAN", "program": "The DFT code for the forces and phonopy 4.13 for the interpolation, with our own scripts for the force constants and sums", "known_error": "In our tests on crystals that r²SCAN makes magnetic metals, the highest optical frequency at Γ, without any longitudinal shift, was typically 4% from the measured one and at worst 19% (12 crystals), but it gave a stable ferromagnet (hcp Co) a large imaginary mode in two programs."}, "notes": ["The force constants are from frozen waves at 4 distinct wavevectors, on a superlattice that is at least 13 Å across.", "The electrons are smeared by 0.15 eV, which weakens any anomaly that comes from the Fermi surface.", "The sums over the modes are given whether or not the crystal survives to each temperature, and leave out anharmonicity, thermal expansion, the electrons' part and the spins' part.", "The k-points can move a metal's low modes far: in our tests a denser mesh raised one by half in one metal, and made a large imaginary one real in another.", "The spectrum is that of this magnetic state, and weak moments that the real metal lacks could hide an instability.", "An instability that the Fermi surface causes between the calculated wavevectors could be missed, as could a weak one to a uniform strain.", "The Debye temperature is that of a Debye spectrum with the same mean frequency, and can lie far from the usual one, which rests on the sound waves.", "The dispersion's lines are in the reciprocal axes of the conventional cell, and run from Γ up to the wave that doubles the primitive cell. A point with * is interpolated, which is least sure for the lowest branches, and can make a real mode imaginary.", "Wavevectors q are in the reciprocal axes of the conventional cell.", "The remaining notes are on the crystal's structure and ground state.", "Without a U, r²SCAN can turn an insulating oxide or halide with moments into a metal.", "r²SCAN can give a metal moments that are too large, or that the real one lacks, and can choose the wrong order."], "caution": "Some of these results are doubtful; see the notes after them.", "values": {"has_imaginary_modes": false, "highest_frequency_cm-1": 684, "optical_frequencies_at_gamma_cm-1": [90, 91, 91, 113, 113, 116, 123, 123, 131, 140, 149, 149, 165, 178, 178, 183, 183, 186, 200, 212, 212, 212, 212, 221, 221, 231, 286, 286, 303, 315, 315, 320, 354, 370, 383, 387, 387, 387, 390, 390, 403, 422, 422, 434, 434, 435, 435, 500, 511, 511, 512, 521, 538, 538, 542, 542, 684], "frequencies_at_zone_boundary_cm-1": {"q = (1/2, 0, 1/2)": [56, 61, 67, 74, 92, 101, 107, 113, 119, 120, 121, 127, 133, 140, 146, 149, 171, 173, 184, 186, 192, 196, 206, 210, 212, 218, 219, 225, 229, 283, 294, 301, 303, 305, 323, 356, 362, 373, 383, 388, 391, 392, 397, 403, 417, 424, 430, 435, 448, 450, 476, 494, 506, 517, 517, 526, 536, 543, 645, 647], "q = (0, 1/2, 1)": [69, 74, 75, 83, 84, 88, 102, 110, 115, 116, 129, 130, 144, 146, 150, 161, 164, 172, 172, 179, 187, 195, 206, 211, 215, 217, 219, 223, 224, 283, 289, 298, 303, 309, 323, 356, 360, 372, 373, 387, 390, 393, 396, 408, 412, 427, 429, 439, 439, 448, 452, 489, 498, 510, 520, 546, 575, 578, 618, 639], "q = (0, 0, 3/2)": [69, 69, 80, 80, 97, 110, 114, 114, 114, 121, 121, 134, 134, 135, 149, 163, 163, 172, 180, 180, 184, 190, 205, 205, 218, 218, 219, 219, 225, 287, 287, 295, 301, 301, 326, 362, 364, 364, 371, 377, 393, 393, 395, 409, 421, 421, 421, 421, 453, 453, 462, 462, 514, 522, 540, 576, 576, 595, 595, 598]}, "dispersion_cm-1": {"(ζ, 0, 0)": {"ζ = 0": [0, 0, 0, 90, 91, 91, 113, 113, 116, 123, 123, 131, 140, 149, 149, 165, 178, 178, 183, 183, 186, 200, 212, 212, 212, 212, 221, 221, 231, 286, 286, 303, 315, 315, 320, 354, 370, 383, 387, 387, 387, 390, 390, 403, 422, 422, 434, 434, 435, 435, 500, 511, 511, 512, 521, 538, 538, 542, 542, 684], "ζ = 3/4*": [61, 68, 71, 81, 89, 96, 109, 111, 115, 121, 129, 132, 135, 139, 147, 156, 168, 170, 180, 184, 187, 192, 205, 207, 214, 218, 220, 223, 227, 285, 288, 298, 302, 305, 324, 359, 364, 372, 376, 382, 391, 393, 397, 403, 417, 421, 429, 432, 445, 453, 462, 480, 500, 510, 539, 545, 560, 570, 624, 635], "ζ = 3/2": [69, 74, 75, 83, 84, 88, 102, 110, 115, 116, 129, 130, 144, 146, 150, 161, 164, 172, 172, 179, 187, 195, 206, 211, 215, 217, 219, 223, 224, 283, 289, 298, 303, 309, 323, 356, 360, 372, 373, 387, 390, 393, 396, 408, 412, 427, 429, 439, 439, 448, 452, 489, 498, 510, 520, 546, 575, 578, 618, 639]}, "(ζ, ζ, 0)": {"ζ = 0": [0, 0, 0, 90, 91, 91, 113, 113, 116, 123, 123, 131, 140, 149, 149, 165, 178, 178, 183, 183, 186, 200, 212, 212, 212, 212, 221, 221, 231, 286, 286, 303, 315, 315, 320, 354, 370, 383, 387, 387, 387, 390, 390, 403, 422, 422, 434, 434, 435, 435, 500, 511, 511, 512, 521, 538, 538, 542, 542, 684], "ζ = 1/3*": [49, 62, 80, 86, 89, 95, 100, 113, 114, 115, 125, 134, 135, 140, 151, 158, 162, 174, 178, 185, 190, 195, 203, 211, 216, 217, 219, 223, 226, 284, 290, 298, 305, 310, 322, 358, 363, 373, 377, 387, 389, 392, 397, 407, 418, 425, 428, 434, 444, 452, 454, 486, 505, 510, 522, 540, 554, 574, 607, 657], "ζ = 1/2": [69, 74, 75, 83, 84, 88, 102, 110, 115, 116, 129, 130, 144, 146, 150, 161, 164, 172, 172, 179, 187, 195, 206, 211, 215, 217, 219, 223, 224, 283, 289, 298, 303, 309, 323, 356, 360, 372, 373, 387, 390, 393, 396, 408, 412, 427, 429, 439, 439, 448, 452, 489, 498, 510, 520, 546, 575, 578, 618, 639]}, "(0, 0, ζ)": {"ζ = 0": [0, 0, 0, 90, 91, 91, 113, 113, 116, 123, 123, 131, 140, 149, 149, 165, 178, 178, 183, 183, 186, 200, 212, 212, 212, 212, 221, 221, 231, 286, 286, 303, 315, 315, 320, 354, 370, 383, 387, 387, 387, 390, 390, 403, 422, 422, 434, 434, 435, 435, 500, 511, 511, 512, 521, 538, 538, 542, 542, 684], "ζ = 3/4*": [50, 50, 75, 86, 86, 95, 112, 112, 117, 120, 120, 132, 137, 140, 140, 173, 173, 176, 179, 179, 184, 195, 204, 204, 216, 216, 223, 223, 228, 287, 287, 299, 303, 303, 324, 359, 374, 374, 374, 382, 392, 394, 394, 397, 416, 416, 431, 431, 454, 454, 479, 479, 490, 509, 535, 535, 547, 596, 596, 654], "ζ = 3/2": [69, 69, 80, 80, 97, 110, 114, 114, 114, 121, 121, 134, 134, 135, 149, 163, 163, 172, 180, 180, 184, 190, 205, 205, 218, 218, 219, 219, 225, 287, 287, 295, 301, 301, 326, 362, 364, 364, 371, 377, 393, 393, 395, 409, 421, 421, 421, 421, 453, 453, 462, 462, 514, 522, 540, 576, 576, 595, 595, 598]}}, "density_of_states": {"bin_width_cm-1": 40, "percent_of_modes": [0, 5, 11, 10, 11, 12, 0, 8, 3, 12, 9, 5, 5, 5, 2, 2, 1, 0]}, "mean_frequency_cm-1": 293, "mean_frequency_by_element_cm-1": {"Sr": 142, "Ru": 262, "O": 375}, "debye_temperature_of_the_mean_frequency_K": 563, "widest_gap_cm-1": 52, "branch_groups": [{"branches": 29, "range_cm-1": [0, 231], "kinetic_energy_percent": {"Sr": 60, "O": 27, "Ru": 13}}, {"branches": 6, "range_cm-1": [283, 326], "kinetic_energy_percent": {"O": 94}}, {"branches": 25, "range_cm-1": [354, 684], "kinetic_energy_percent": {"O": 90}}], "zero_point_energy_meV_per_atom": 54.6, "vibrational_free_energy_meV_per_atom": {"50 K": 54, "100 K": 52, "200 K": 41, "298 K": 21, "600 K": -78, "1000 K": -267}, "vibrational_entropy_J_per_K_mol_atoms": {"50 K": 1.8, "100 K": 6.3, "200 K": 15.6, "298 K": 23.2, "600 K": 38.8, "1000 K": 51.2}, "isochoric_heat_capacity_J_per_K_mol_atoms": {"50 K": 3.8, "100 K": 9.6, "200 K": 17.2, "298 K": 20.6, "600 K": 23.7, "1000 K": 24.5}, "isochoric_specific_heat_at_298_K_J_per_g_K": 0.448, "mean_on_site_force_constant_N_per_m": {"Sr": 123, "Ru": 558, "O": 149}, "rms_displacement_along_one_axis_at_298_K_Å": {"Sr": 0.087, "Ru": 0.07, "O": 0.095}, "rms_displacement_along_one_axis_at_0_K_Å": {"Sr": 0.04, "Ru": 0.032, "O": 0.059}, "rms_displacement_by_axis_at_298_K_Å": {"Sr": {"c": 0.097, "perpendicular to c": 0.082}, "Ru": {"c": 0.076, "perpendicular to c": 0.066}, "O": {"c": 0.101, "perpendicular to c": 0.091}}}, "structure": {"cell": {"a": 9.814, "c": 11.336}, "sites": [["Sr", "18f", 0.0414, 0.2696, 0.2021], ["Ru", "3a", 0, 0, 0], ["Ru", "3b", 0, 0, 0.5], ["O", "18f", 0.0256, 0.1755, 0.4061], ["O", "18f", 0.0266, 0.1728, 0.9018]], "relaxed_in": "r²SCAN", "starting_structure": "a calculated one from the Alexandria database"}, "ground_state": {"method": "r²SCAN", "program": "dft", "energy_above_hull_meV_per_atom": 49, "magnetic_order": "ferromagnetic"}, "notes_on_the_results": {"notes": ["The zone's boundary is listed only where a wave doubles the cell. The softest mode there has 64% of its kinetic energy on Sr, 20% on Ru and 16% on O.", "It's calculated as a metal, without LO–TO splitting, so if the real crystal has a gap, the top of each band of modes may be too low.", "The forces are those of its calculated ferromagnetic order at 0 K.", "The remaining notes are on the crystal's structure and ground state.", "The crystal lies 49 meV per atom above another structure of this formula, one built by analogy with a form of Sr₃WO₆, in space group P1.", "The Ru ions lie on a symmetry axis and, by a rough count from the net moment, may have their d level partly filled. Uniform strains that split it led to no clearly lower state, but no run started from a Jahn–Teller distortion that alternates from ion to ion. So r²SCAN could have missed a gap that needs such a distortion, or an order of the orbitals or charges.", "The ground state leaves out spin–orbit coupling, which is strong on Ru, and can change or remove the moments, and with them the order and any gap."]}, "run_times": {"this_property": ["r²SCAN single point, 96 runs (spin-polarised): from 18 s (20 atoms, 128 k-points) to 2.2 min (40 atoms, 64 k-points) on 16 vCPUs (AMD EPYC), summing to 2.6 h.", "phonopy, phonon spectrum and thermal properties from given force constants (20 atoms): 2 s on 4 vCPUs (AMD EPYC).", "phonopy, phonon density of states from given force constants (20 atoms): 2 s on 4 vCPUs (AMD EPYC).", "phonopy, phonon dispersion from given force constants (20 atoms): 2 s on 4 vCPUs (AMD EPYC).", "Together these used 41 vCPU-hours."]}}